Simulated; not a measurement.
{"formula": "Zr(BH4)4", "space_group": "P-43m", "property": "spin–orbit splittings at the band edges", "method": {"name": "r²SCAN with spin–orbit coupling", "program": "dft", "known_error": "In our tests on 11 semiconductors with no atom heavier than tellurium, r²SCAN's split-off energies were typically 5% under the measured ones (in Carrier and Wei, arXiv:cond-mat/0403409), while its gaps are usually too narrow, and its spin splittings have had only one test against measurement (Sakano et al., arXiv:1205.3005)."}, "notes": ["The bands, and so the gap, were made self-consistent with spin–orbit coupling, with no atom moved.", "The remaining notes are on the crystal's structure and ground state.", "In a crystal of molecules, the gap in r²SCAN+rVV10 was typically 35 to 45% narrower than by G₀W₀ in our tests."], "structure": {"cell": {"a": 5.767}, "sites": [["Zr", "1a", 0, 0, 0], ["B", "4e", 0.2307, 0.2307, 0.2307], ["H", "4e", 0.3495, 0.3495, 0.3495], ["H", "12i", 0.2617, 0.2617, 0.0192]], "relaxed_in": "r²SCAN+rVV10", "starting_structure": "a measured one from the Crystallography Open Database"}, "values": {"r²SCAN_gap_without_the_coupling_eV": 5.41, "r²SCAN_gap_with_the_coupling_eV": 5.4, "valence_top_at": "M", "conduction_bottom_at": "Γ", "valence_spin_splitting_meV": 0, "valence_spin_splitting_coefficient_α_eV_Å": "under 0.05", "conduction_spin_splitting_meV": 0}, "ground_state": {"method": "r²SCAN+rVV10", "program": "dft", "energy_above_hull_meV_per_atom": 0, "magnetic_order": "none"}, "notes_on_the_results": {"notes": ["Without the coupling, neither edge is a threefold level that lies clear of the other bands, so no split-off energy is given.", "Spins at the valence edge: the band's two branches lie within 1 meV of each other. Near M they have no splitting that is linear in k, or one with a coefficient under 0.05 eV Å.", "Spins at the conduction edge: the band's two branches lie within 1 meV of each other. At Γ the level is fourfold, or nearly, so no one linear coefficient describes it."]}, "run_times": {"this_property": ["r²SCAN single point, 2 runs (21 atoms): 6 s (54 k-points) and 8 s (256 k-points) on 4 vCPUs (AMD EPYC).", "r²SCAN single point with band energies, 3 runs (21 atoms, 54 k-points): from 7 s (bands at 12 k-points) to 9 s (bands at 36 k-points) on 4 vCPUs (AMD EPYC), summing to 24 s.", "r²SCAN+SOC single point with band energies (21 atoms, 54 k-points, with a search for the band edges over many further k-points): 12 s on 16 vCPUs (AMD EPYC).", "Together these used 5.7 vCPU-minutes."]}}